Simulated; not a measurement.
{"material": "amorphous AlTaO₄ on Ge₇Sn", "family": "amorphous insulators on silicon, germanium and other cubic channels", "design": {"channel": "Ge7Sn", "host": "Al", "guest": "Ta", "share": 0.5, "nitrogen": 0}, "what": "band alignment of amorphous AlTaO₄ and Ge₇Sn(001), as the mean of 10 stacks", "method": "A stack is periodic, with two abrupt interfaces on Ge₇Sn(001), and has no native oxide, interlayer, hydrogen or fixed charge. The insulator has just enough extra anions to take the electrons of the faces' cut bonds. The channel is an unstrained, ordered cell of eight atoms, and not a random alloy. The insulator was melted and quenched between the faces by the learned potential PET-MAD, with every mass set to 25 u, under restraints that keep the channel whole, its back bonds free of anions, the anions apart and the film unpolarised. Then r²SCAN relaxed it for up to about eight steps at one k-point, with the channel's inner planes held, and lined up the two sides by the potentials at their atoms. The insulator's edges are medians over 6 cells of the glass alone, which PET-MAD quenched and r²SCAN relaxed. They are from PBE0 with 1/ε∞ of exact exchange, in one snapshot of PET-MAD's zero-point and 300 K vibrations. The channel's edges are HSE06's at r²SCAN's lattice, with the valence edge raised as spin–orbit coupling raises r²SCAN's. The code is our DFT code, but for the channel's lattice and spin–orbit shift and the glass's ε∞, which are VASP's. The optical permittivity is from r²SCAN in VASP.", "check_against_measurements": {"summary": "This method failed its check, against internal photoemission from one group on 12 channels and photoemission from seven groups on silicon. Between channels, a change in the insulator's conduction edge over the channel's valence edge was 0.68 eV off (root mean square), where 0.5 was allowed and predicting no change gives 0.70. A change of insulator was 0.69 eV off for electrons, against 0.64, and 0.87 for holes, against 0.92. Without silica, both were about twice as far off as predicting no change. Against internal photoemission, the conduction edges of insulators other than silica lay 0.5 eV too low on silicon, on average, and 0.5 eV too high on germanium. Barriers for holes were 0.7 eV too high on average, and Al₂O₃'s and HfO₂'s on silicon 0.9 to 2.3 eV too high. Nine of the alloy channels weren't compared, SiGe among them. The channel's gap, which the barrier for electrons subtracts, is unchecked, as are the density, the permittivity and the bonds.", "properties": {}}, "caveats": ["The potential feels no long-range field, and it sets where the ions near the interface end up, and so the interface's dipole. Melting eight pairs again in r²SCAN moved their mean barriers by up to 0.7 eV, and the standard errors leave that out.", "A stack has a gap if r²SCAN gives it over 0.3 eV at its one k-point. The others are averaged in, and the mean is unsound if they are the majority.", "By our own rule, a cell is partly crystallised if its cations' strongest Bragg peak is over half a perfect crystal's. Glassy ones have 0.15 to 0.4 of it, and some lie between.", "The hybrid's gaps of these glasses can miss those of real films by about 2 eV either way. Silica's is 9.9 eV against a measured 8.9 (Afanas'ev and Stesmans, 2000)."], "caution": "Some of these results are doubtful; see the notes after them.", "against_photoemission": "This very pair wasn't compared. In the check's Al₂O₃ on Ge₇Sn, the insulator's conduction edge over the channel's valence edge is within 0.1 eV of one group's measured value, and the barrier for holes is 0.97 eV above what follows from that group's gap of the insulator. This design may miss by another amount.", "percent_of_stacks_with_a_gap": 80.0, "channel_gap_ev": 0.019, "values": {"electron_barrier_ev": 2.465, "hole_barrier_ev": 3.878, "insulator_gap_ev": 6.361, "density_g_cm3": 5.26, "optical_permittivity": 3.216}, "standard_errors_of_sampling": {"electron_barrier_ev": 0.167, "hole_barrier_ev": 0.13, "insulator_gap_ev": 0.176, "density_g_cm3": 0.087, "optical_permittivity": 0.061}, "standard_deviation_between_stacks_ev": 0.36, "with_the_glass_edges_from": {"r2scan": {"electron_barrier_ev": 1.675, "hole_barrier_ev": 2.485}, "hse06": {"electron_barrier_ev": 2.057, "hole_barrier_ev": 3.256}, "dielectric_dependent_pbe0_at_rest": {"electron_barrier_ev": 2.608, "hole_barrier_ev": 4.05}}, "partly_crystallised_but_counted_with_the_rest": {"stacks": "0 of 10", "cells_of_the_glass": "0 of 6"}, "definitions": "The barrier for holes is the channel's valence edge less the insulator's, and that for electrons is the insulator's conduction edge less the channel's. By our own rule, the glass's valence edge passes over one filled level for every 20 anions, which in oxides usually puts it 0.2 to 0.7 eV under the highest, and with nitrogen can put it further. Its conduction edge passes over up to as many empty levels that are spread over fewer than ten atoms.", "notes_on_the_results": {"caveats": ["The channel has next to no gap in this calculation, and any that the real one has would lower the barrier for electrons."]}, "run_times": ["r²SCAN and HSE06 on the channel's crystal in our DFT code (8 atoms): 55 s on 16 vCPUs (Intel Xeon).", "melt, quench and vibrations of the glass with PET-MAD, 6 runs (108 atoms): 1,697 to 1,790 s each on 4 vCPUs (AMD EPYC).", "r²SCAN relaxation of the glass in our DFT code, 6 runs (108 atoms): 125 to 575 s each on 16 vCPUs (AMD EPYC).", "levels of the glass in our DFT code, once with HSE06 and twice with dielectric-dependent PBE0, 6 runs (108 atoms): 189 to 618 s each on 16 vCPUs (AMD EPYC, Intel Xeon).", "melt and quench of the insulator on the channel with PET-MAD, 10 runs (242 atoms): 576 to 2,138 s each on 16 vCPUs (AMD EPYC, Intel Xeon).", "r²SCAN relaxation of the stack in our DFT code, 10 runs (242 atoms): 226 to 485 s each on 16 vCPUs (AMD EPYC, Intel Xeon)."]}